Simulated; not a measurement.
{"formula": "Y4GaSbS9", "space_group": "Aea2", "property": "Bader charges", "method": {"name": "r²SCAN, with Bader's analysis of the density", "program": "our DFT code", "known_error": "In our tests on over 100 crystals, our DFT code's and VASP's mean charges of an element differed by 0.01 e in the median, and by about 0.3 e at most, in perchlorates, where our DFT code's match a calculation with all the electrons."}, "notes": ["Sites are numbered by element in the order of the structure's list, and are given only where an element's atoms differ by 0.05 e or more.", "A Bader charge is not an oxidation state: in a salt it's usually smaller, and in an alloy it also counts how the atoms share the space.", "Our own script averages the atoms' charges, and gives any maximum of the density on a bond between two like atoms of a non-metal or metalloid to those atoms.", "The values leave out spin–orbit coupling.", "The remaining notes are on the crystal's structure and ground state.", "The gap in r²SCAN is typically 20 to 30% too narrow, by our tests."], "structure": {"cell": {"a": 13.515, "b": 13.885, "c": 14.133}, "sites": [["Y", "8b", 0.0992, 0.1713, 0], ["Y", "8b", 0.104, 0.1096, 0.453], ["Y", "8b", 0.1868, 0.1658, 0.7187], ["Y", "8b", 0.1891, 0.3902, 0.4917], ["Ga", "8b", 0.0901, 0.3946, 0.227], ["Sb", "8b", 0.1143, 0.4209, 0.7633], ["S", "4a", 0, 0, 0.0079], ["S", "4a", 0, 0, 0.6344], ["S", "8b", 0.0141, 0.1926, 0.8192], ["S", "8b", 0.0699, 0.2543, 0.5744], ["S", "8b", 0.0817, 0.0943, 0.2567], ["S", "8b", 0.0994, 0.4099, 0.936], ["S", "8b", 0.1881, 0.3005, 0.1321], ["S", "8b", 0.1969, 0.4862, 0.3154], ["S", "8b", 0.2446, 0.232, 0.3872], ["S", "8b", 0.2464, 0.0579, 0.0709]], "relaxed_in": "r²SCAN", "starting_structure": "a measured one from the Crystallography Open Database"}, "values": {"mean_charges_e": {"Y": 2.05, "Ga": 1.34, "Sb": 1.23, "S": -1.2}, "charges_of_unlike_sites_e": {"S1": -1.35, "S2": -1.05, "S3": -1.16, "S4": -1.35, "S5": -0.96, "S6": -1.12, "S7": -1.19, "S8": -1.13, "S9": -1.33, "S10": -1.34}, "mean_basin_volumes_Å3": {"Y": 14.6, "Ga": 12.0, "Sb": 21.8, "S": 26.6}}, "ground_state": {"method": "r²SCAN", "program": "our DFT code", "energy_above_hull_meV_per_atom": 0, "magnetic_order": "none"}, "run_times": {"this_property": ["Our DFT code, r²SCAN single point with Bader charges (60 atoms, 32 k-points): 58 s on 16 vCPUs (AMD EPYC)."]}}